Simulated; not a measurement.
{"formula": "NbFeIrPt", "space_group": "I-4m2", "property": "Mössbauer parameters", "of": {"nucleus": "193Ir"}, "method": {"name": "r²SCAN", "program": "dft", "known_error": "These runs use the DFT code's usual PAW data, as the ground state did."}, "notes": ["The hyperfine field rests on the calculated magnetic order, leaves out its orbital and dipolar parts, which can be as large, and isn't given as a value. It has hardly been tested at this nucleus, and may be several times off.", "Spin–orbit coupling is left out, which can move the gradients at and beside Ir and Pt. In our tests it moved some heavy elements' by next to nothing, and Bi's in Bi₂Se₃ by over half.", "The gradients are those of the magnetic state, whose order, uneven filling of the orbitals or slight distortion can give a site a gradient or an asymmetry that the structure's symmetry forbids.", "The remaining notes are on the crystal's structure and ground state.", "r²SCAN puts the magnetic metals Cr, Fe and Co too low in energy beside many of their compounds, so one that has been made can seem unstable, most of all where that element is among its competing phases.", "r²SCAN can give a metal moments that are too large, or that the real one lacks, and can choose the wrong order."], "caution": "Some of these results are doubtful; see the notes after them.", "structure": {"cell": {"a": 3.926, "c": 7.665}, "sites": [["Nb", "2a", 0, 0, 0], ["Fe", "2b", 0, 0, 0.5], ["Ir", "2c", 0, 0.5, 0.25], ["Pt", "2d", 0, 0.5, 0.75]], "relaxed_in": "r²SCAN", "starting_structure": "a calculated one from the Alexandria database"}, "values": {"sites": {"Ir": {"isomer_shift_mm_per_s": 0.7, "quadrupole_splitting_mm_per_s": 0.01, "contact_hyperfine_field_T": null}}}, "ground_state": {"method": "r²SCAN", "program": "dft", "energy_above_hull_meV_per_atom": 9, "magnetic_order": "ferromagnetic"}, "notes_on_the_results": {"notes": ["The parameters are for atoms at rest. Velocities are for the γ ray of 73 keV. The splitting has the sign of eQVzz, for the ground level's tabulated quadrupole moment Q of +751 mb (Stone, IAEA, INDC(NDS)-0833, 2021).", "At Ir, a coarser mesh of k-points changes the quadrupole splitting by 0.01 mm/s.", "So its gradient, in 10²¹ V/m², isn't given as a value: Vzz = +0.035 along c and η = 0.", "At Ir the calculation gives a contact hyperfine field of −33.8 T, counted as positive along the crystal's net spin moment.", "By Löwdin's projections in the DFT code, Ir's d orbitals hold 8.01 electrons, and dxy + dx²−y² − (dxz + dyz)/2 − dz² is −0.01, with z along the axis of Vzz. These counts move charge from anions to cations, so they compare only between sites with like neighbours, and to about 0.03 electron. A positive imbalance makes Vzz more positive, but uneven p orbitals, which aren't counted, often outweigh it.", "The isomer shift is against Ir metal, from the density at the nucleus by a straight line that is fitted to the measured shifts of 7 sites. So few sites make the known error itself unsure, and five of them are complex ions, which we calculated in salts of our own choice."]}, "run_times": {"this_property": ["r²SCAN single point with electric field gradients (4 atoms, 18,000 k-points, spin-polarised): 82 s on 16 vCPUs (Intel Xeon).", "r²SCAN single point with electric field gradients on a coarser k-mesh as a check (4 atoms, 6,615 k-points, spin-polarised): 2.1 min on 4 vCPUs (Intel Xeon).", "r²SCAN single point (4 atoms, 3,456 k-points, spin-polarised): 2.1 min on 4 vCPUs (AMD EPYC).", "Together these used 39 vCPU-minutes."]}}